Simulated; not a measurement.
{"film": "amorphous In–Ga oxide (In:Ga = 1:2)", "defect": "one H in an oxygen vacancy", "method": "Plane-wave PAW DFT in VASP 6.6.1, with the potentials In_d, Ga_d_GW, Zn, O and H, at 450 eV, in a periodic amorphous cell of about 72 metal atoms, made self-consistent at the one k-point (¼, ¼, ¼). Each run begins with a rough one in PBEsol, which in a charged cell gives a BRMIX warning, as it starts from neutral atoms. Every run is a single point at a structure that r²SCAN relaxed in our DFT code, in a cell that a learned potential had quenched. A defect's structure is a minimum from a search about one site. It needn't be the lowest there, nor its charge the stable one. The cell has one defect for about 100 O, and a uniform background cancels any charge. Its O are matched to the perfect film's by the least movement, which also names any vacant site, and a distance from the defect is from the nearest of that site and its H. r²SCAN and LAK are meta-GGAs, and HSE06 is a screened hybrid. A shift is a core electron's binding energy, as XPS sees it, less its element's mean in the perfect cell. An initial-state shift has no hole, and is that of the depth of r²SCAN's 1s level, for the metals too. A shift with the hole comes from the cost in total energy of taking an electron from one atom's O 1s, In 3d, Ga 2p or Zn 2p shell and out of the cell, while the valence electrons relax, without spin, and the atoms and the other core electrons are held. That cost less the 1s level's depth is set against its mean over eight O, or two atoms of that metal, drawn at random from the perfect cell, and the difference is added to the initial-state shift. A defect's cell is aligned with the perfect one on the levels of the half of the atoms that lie furthest from the defect. The atoms described are any hydroxyl's O, the nearest metal to any H on metal and, where electrons are trapped, the nearby metal or pair of metals whose spheres gain most s electrons in r²SCAN. Beside an H, those must also match the metals that hold the electrons in our DFT code. If that leaves no O or no metal, the most changed one is added, which is that within 4 Å whose 1s level the defect moves most, up or down. In, Ga and Zn count as bonded to O within 2.65, 2.35 and 2.5 Å, and to H within 2.45, 2.2 and 2.25, and H to O within 1.3.", "film's_making": "The film is modelled by 8 cubic, periodic and stoichiometric cells of 180 atoms, with no surface and no hydrogen of their own. A learned potential cooled each from a melt, at 10 K/ps from 1,900 to 700 K, at no pressure. r²SCAN relaxed the cells to zero pressure, though a cube keeps a shear stress of about 1 GPa, and aged them: it put a vacancy (neutral, and +2) or a proton at each O, or a hydride beside each metal atom, relaxed, undid that and relaxed again, and kept any form that was over 0.04 eV lower with no O–O or metal–metal bond. A wider search can still find lower ones. A sputtered or ALD film isn't made so, and its structure may differ.", "known_errors": "An initial-state shift can have the wrong sign beside a defect: in our first 450 or so defects, r²SCAN's hole added 0.4 to 1.0 eV at a hydroxyl, and took 0.3 to 1.0 eV from a metal with trapped electrons, 0.2 ± 0.1 from a hydride's metal and 0.1 ± 0.2 from an O beside a vacancy. Beside a charged defect that was alone, with no free carriers, the shifts would be roughly 0.2 eV higher for each positive charge and lower for each negative one, which can be 100% of them, and that isn't added. The few drawn atoms leave the zero of the shifts with a hole unsure by about 0.04 eV, or 8% of a shift of 0.5 eV. In five defects' cells, a cutoff of 600 eV or four k-points moved r²SCAN's shifts by at most 0.01 eV, or 2% of their mean size. Between gases, such shifts were within about 5% of those of PySCF with all electrons, though each metal had only two or three gases. No larger cell was tried, and no second code has repeated a film.", "lab_check": "Against hydroxyls' measured O 1s shifts in eight crystalline hydroxides and oxyhydroxides, r²SCAN's were 14% (0.16 eV) off on average, mostly too small, which passes our bar of 25%. LAK's and HSE06's were 12% off. In amorphous InGaZnO₄, ZnGa₂O₄ and ZnAl₂O₄, seven separations of O 1s from a metal's line, less the same in that metal's own oxide, were 92% (0.23 eV) off in r²SCAN, which misses that bar, though the sources themselves scatter by 0.1 to 0.3 eV. The shifts of metal–metal bonds in GaSe and InSe had the right sign and were 33% too small, but are too few for a test. No shift at a vacancy or a hydride was checked.", "series": "XPS shifts: single H atoms in oxygen vacancies in amorphous In–Ga oxide (In:Ga = 1:2)", "cell": {"name": "cell 4, site 120", "atoms_with_no_defect": "In24 Ga48 O108", "side_Å": 13.1, "film's_density_g/cm³": 5.82}, "charge": "+1", "hydrogen_is": "H on metal", "metals_about_the_vacant_site_in_the_perfect_film": "InGa3", "atoms_within_4_Å_of_the_defect_or_described_below,_by_their_numbers_in_this_cell,_xyz_in_Å": "the vacant site: 2.98 -1.22 -1.01; H 179: 0.00 0.00 0.00; Ga 32: 0.26 1.15 0.95; O 83: 4.31 -0.37 -1.40; O 165: 1.40 -0.79 -1.36; Ga 57: 2.76 0.50 -1.41; O 175: 2.99 -3.03 -0.27; Ga 28: 4.63 -1.89 -0.12; Ga 48: 1.24 -2.40 -0.44; O 77: -1.43 0.99 1.92; O 168: -0.72 2.64 0.16; In 5: 4.60 -1.45 -3.21; O 86: 1.66 -1.29 1.79; Ga 37: 0.48 0.05 -2.79; O 137: 4.52 -0.80 1.42; O 149: 5.53 -2.52 -1.63; Ga 39: -2.41 1.66 0.33; O 152: -0.71 1.43 -2.57; O 103: -2.97 0.12 -0.68; O 142: 2.37 1.95 -0.44; O 162: -0.08 -3.03 0.73; O 143: 2.77 -1.97 -4.05; O 130: 1.42 1.72 2.21; O 124: 2.04 0.98 -3.13; O 151: 0.63 -3.26 -2.05; Ga 49: 0.46 -2.50 2.43; Ga 63: -2.49 0.88 -2.34; Ga 30: 1.62 -3.30 -3.67; Ga 69: 3.39 -4.83 -0.49; Ga 52: -1.49 -0.11 3.36; O 92: -0.70 -1.19 -3.42; Ga 26: 3.25 -1.20 2.70; O 148: -2.15 -2.97 -0.94; Ga 51: -1.10 -2.75 -2.44; O 177: 5.62 -3.40 0.74; O 133: -1.05 -1.88 3.34", "atoms": [{"line": "O 1s of atom 175", "is": "the most changed O within 4 Å", "neighbours_(and_how_many_O_each_metal_has)": "Ga at 1.85 Å (4 O), Ga at 1.87 Å (4 O), Ga at 2.01 Å (5 O)", "from_the_defect_Å": 1.96, "in_the_perfect_film": "Ga at 1.81 Å (4 O), Ga at 1.93 Å (5 O), Ga at 1.97 Å (6 O)", "moved_from_there_Å": 0.57, "initial-state_shift_in_r²SCAN_eV": 0.52, "of_which_the_change_from_the_perfect_film_eV": 0.67, "shift_with_the_hole_eV": {"r²SCAN": 0.7, "LAK": 0.72, "HSE06": 0.69}}, {"line": "Ga 2p of atom 32", "is": "the nearest metal to an H on metal", "neighbours": "O at 1.81, 1.95 and 1.96 Å; H at 1.51 Å; nearest metal Ga at 2.79 Å", "from_the_defect_Å": 1.51, "in_the_perfect_film": "O at 1.82, 1.87, 1.92 and 1.99 Å; nearest metal Ga at 2.87 Å", "moved_from_there_Å": 0.41, "initial-state_shift_in_r²SCAN_eV": -0.32, "of_which_the_change_from_the_perfect_film_eV": -0.52, "shift_with_the_hole_eV": {"r²SCAN": -0.46, "LAK": -0.44, "HSE06": -0.49}}], "other_atoms_within_4_Å": {"columns": "the atom (and its neighbours), its distance from the defect in Å, its initial-state shift in r²SCAN, and the change in that from the perfect film, in eV", "rows": ["O 83 (InGa2, was In2Ga) 1.63 -0.09 0.36", "O 165 (Ga3) 1.68 0.14 -0.15", "Ga 57 (4 O) 1.78 -0.13 0.20", "Ga 28 (5 O) 1.99 -0.13 0.47", "Ga 48 (4 O, was 6 O) 2.18 0.34 0.28", "O 77 (Ga3) 2.59 -0.12 -0.21", "O 168 (In2Ga2) 2.74 0.08 -0.16", "In 5 (5 O) 2.74 -0.16 0.12", "O 86 (Ga2, was Ga3) 2.77 -0.47 -0.35", "Ga 37 (4 O) 2.83 0.34 0.20", "O 137 (InGa2) 2.91 0.08 0.38", "O 149 (InGa2) 2.93 -0.97 -0.33", "Ga 39 (5 O) 2.95 0.14 0.04", "O 152 (InGa2) 3.03 0.28 0.12", "O 103 (Ga3) 3.05 0.15 0.11", "O 142 (In2Ga) 3.10 -0.02 -0.01", "O 162 (Ga3) 3.12 0.17 0.43", "O 143 (InGa) 3.13 -0.58 -0.10", "O 130 (InGa2) 3.14 -0.30 0.02", "O 124 (InGa2) 3.20 0.32 -0.06", "O 151 (Ga3) 3.28 0.24 0.03", "Ga 49 (4 O) 3.51 -0.28 -0.03", "Ga 63 (4 O) 3.53 0.19 0.04", "Ga 30 (4 O) 3.63 -0.15 -0.05", "Ga 69 (4 O) 3.66 0.16 0.27", "Ga 52 (4 O) 3.68 0.20 -0.11", "O 92 (Ga3) 3.69 0.59 0.27", "Ga 26 (4 O, was 5 O) 3.72 -0.37 -0.09", "O 148 (InGa2) 3.79 -0.26 0.03", "Ga 51 (4 O) 3.84 0.11 0.02", "O 177 (In2Ga2) 3.84 -0.30 0.11", "O 133 (InGa2) 3.98 0.42 0.08"]}, "initial-state_shifts_in_r²SCAN_of_the_cell's_107_O": {"mean_change_from_the_perfect_film_of_the_20_within_4_Å_eV": 0.06, "greatest_eV": {"here": 0.99, "at_the_same_sites_in_the_perfect_film": 0.87}, "number_over_+0.8_eV": {"here": 4, "at_the_same_sites_in_the_perfect_film": 2}}, "rough_addition_to_the_shifts_beside_the_defect_if_it_were_alone,_with_no_background_or_free_carriers,_as_a_point_charge_in_the_film's_calculated_static_permittivity_eV": 0.2, "mean_seconds_for_one_hole_on_16_vCPUs,_with_the_last_two_starting_from_r²SCAN's_orbitals": {"the start in PBEsol": 259, "r²SCAN": 400, "LAK": 497, "HSE06": 2848}, "run_times": ["r²SCAN ground state, with core levels and field gradients, in VASP, 2 runs (180 atoms): 652 to 738 s each on 16 vCPUs (AMD EPYC).", "single points with a core hole in r²SCAN, then LAK, then HSE06, in VASP, 2 runs (180 atoms): 3,891 to 4,118 s each on 16 vCPUs (AMD EPYC, Intel Xeon).", "LAK ground state, with core levels and field gradients, in VASP (180 atoms): 869 s on 16 vCPUs (AMD EPYC).", "HSE06 ground state, with core levels and field gradients, in VASP (180 atoms): 3,185 s on 16 vCPUs (AMD EPYC)."]}